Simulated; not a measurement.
{"formula": "Cu2CdSiSe2S2", "space_group": "Fmm2", "property": "Seebeck coefficient against doping and temperature", "of": {"carriers": "electrons"}, "method": {"name": "Boltzmann equation at a constant relaxation time, on r²SCAN's bands with spin–orbit coupling", "program": "The DFT code and BoltzTraP2 26.3.1", "known_error": "In our only tests with gaps over 1 eV in r²SCAN, on three oxides and TiCoSb, whose gaps reach 2.2 eV, it fell short of all 14 measured coefficients, typically by a third."}, "notes": ["BoltzTraP2 interpolated the bands from 364 k-points that symmetry leaves distinct, and misses further points near the edges by about 1 meV.", "Each mass is that of one parabolic band with as many electrons and the same conductivity or Seebeck coefficient.", "The values without an axis are for grains of all orientations side by side.", "While one sign of carrier conducts, the coefficient depends on how the relaxation time changes with energy, and not on its length. The second set of values has scattering in proportion to the density of states, which in doped crystals missed measurements by more, nearly always falling short, and sometimes had the wrong sign.", "Doping only moves the Fermi level in the static crystal's bands, which is crude at 10²¹ per cm³. Phonon drag and polarons are left out, and whether the crystal can be so doped or so heated isn't calculated.", "The remaining notes are on the crystal's structure and ground state.", "r²SCAN puts Cu's and Ag's filled d levels too high, so such a compound's gap is typically 0.6 to 1.1 eV too narrow, and can close."], "caution": "Some of these results are doubtful; see the notes after them.", "values": {"net_doping_per_cm3": [1e+18, 1e+19, 1e+20, 1e+21], "seebeck_coefficient_microvolt_per_K": {"300 K": [-274, -108, -31, null], "600 K": [-368, -183, -66, null], "900 K": [-427, -240, -105, null]}, "seebeck_coefficient_with_scattering_by_density_of_states_microvolt_per_K": {"300 K": [-222, -68, -6, null], "600 K": [-308, -127, -13, null], "900 K": [-360, -172, -27, null]}, "seebeck_coefficient_by_axis_microvolt_per_K": {"a": {"300 K": [-276, -111, -34, null], "600 K": [-372, -188, -74, null], "900 K": [-436, -249, -120, null]}, "b": {"300 K": [-274, -107, -29, null], "600 K": [-365, -180, -60, null], "900 K": [-422, -234, -95, null]}, "c": {"300 K": [-273, -107, -29, null], "600 K": [-365, -181, -61, null], "900 K": [-422, -234, -94, null]}}, "conductivity_over_relaxation_time_1e18_per_ohm_m_s": {"300 K": [0.15, 1.4, 9.7, null], "600 K": [0.13, 1.3, 9.4, null], "900 K": [0.12, 1.2, 9.0, null]}, "conductivity_over_relaxation_time_by_axis_1e18_per_ohm_m_s": {"a": {"300 K": [0.15, 1.4, 11, null], "600 K": [0.13, 1.3, 11, null], "900 K": [0.13, 1.2, 10, null]}, "b": {"300 K": [0.15, 1.4, 9.5, null], "600 K": [0.14, 1.3, 9.2, null], "900 K": [0.12, 1.2, 8.6, null]}, "c": {"300 K": [0.14, 1.3, 8.8, null], "600 K": [0.13, 1.2, 8.5, null], "900 K": [0.11, 1.1, 8.0, null]}}, "undoped_seebeck_coefficient_microvolt_per_K": {"600 K": -640, "900 K": -422}, "undoped_seebeck_coefficient_with_scattering_by_density_of_states_microvolt_per_K": {"600 K": -889, "900 K": -570}, "undoped_seebeck_coefficient_by_axis_microvolt_per_K": {"a": {"600 K": -580, "900 K": -384}, "b": {"600 K": -672, "900 K": -434}, "c": {"600 K": -672, "900 K": -452}}, "undoped_conductivity_over_relaxation_time_1e18_per_ohm_m_s": {"600 K": 0.00017, "900 K": 0.012}, "undoped_conductivity_over_relaxation_time_by_axis_1e18_per_ohm_m_s": {"a": {"600 K": 0.00017, "900 K": 0.012}, "b": {"600 K": 0.00017, "900 K": 0.012}, "c": {"600 K": 0.00016, "900 K": 0.011}}, "undoped_carriers_of_each_sign_per_cm3": {"600 K": 1100000000000000.0, "900 K": 8.4e+16}, "fermi_level_above_the_conduction_band_bottom_eV": {"300 K": [-0.01, 0.08, 0.34, null], "600 K": [-0.09, 0.05, 0.33, null], "900 K": [-0.19, 0.0, 0.3, null]}, "conductivity_mass_in_electron_masses": {"300 K": [0.19, 0.21, 0.29, null], "600 K": [0.21, 0.22, 0.3, null], "900 K": [0.24, 0.24, 0.31, null]}, "seebeck_mass_in_electron_masses": {"300 K": [0.18, 0.18, 0.22, null], "600 K": [0.19, 0.19, 0.24, null], "900 K": [0.2, 0.21, 0.27, null]}, "highest_power_factor_over_relaxation_time_1e10_W_per_m_K2_s": {"300 K": 1.6, "600 K": 6.3, "900 K": 16}, "doping_at_that_power_factor_per_cm3": {"300 K": 7e+18, "600 K": 2e+20, "900 K": 3e+20}, "seebeck_coefficient_at_that_power_factor_microvolt_per_K": {"300 K": -134, "600 K": -59, "900 K": -88}, "with_a_coefficient_of_at_least_100_microvolt_per_K": {"highest_power_factor_over_relaxation_time_1e10_W_per_m_K2_s": {"600 K": 4.5, "900 K": 10}, "doping_at_that_power_factor_per_cm3": {"600 K": 2e+19, "900 K": 1e+20}, "seebeck_coefficient_at_that_power_factor_microvolt_per_K": {"600 K": -134, "900 K": -100}}, "gap_of_these_bands_eV": 1.09}, "structure": {"cell": {"a": 7.89, "b": 7.926, "c": 10.578}, "sites": [["Cu", "8b", 0.25, 0.25, 0], ["Cd", "4a", 0, 0, 0.2286], ["Si", "4a", 0, 0, 0.7305], ["Se", "8c", 0, 0.2241, 0.8669], ["S", "8d", 0.2169, 0, 0.6061]], "relaxed_in": "r²SCAN", "starting_structure": "a calculated one from the Open Quantum Materials Database"}, "ground_state": {"method": "r²SCAN", "program": "dft", "energy_above_hull_meV_per_atom": 15, "magnetic_order": "none"}, "notes_on_the_results": {"notes": ["The bands have a gap of 1.09 eV, against a gap of 1.10 eV without spin–orbit coupling.", "Within 0.3 eV of their bottom, the conduction bands have minima at Γ (one valley).", "The undoped values hang on the gap, and the coefficient above all on the assumption that electrons and holes have the same relaxation time. At 600 and 900 K they hold only for a perfect crystal, since a real one's defects can outnumber so few carriers. At 600 K the coefficient can be tens of μV/K off, since the sums count no state over 18 kT from the Fermi level. At 300 K the gap is too wide for the sums to give them.", "A null Seebeck coefficient at one doping is where the Fermi level would lie over 0.5 eV beyond the gap, which wasn't calculated.", "The highest power factor is sought among the dopings of 10¹⁷ to 10²¹ per cm³ that give the coefficient the carriers' own sign, and leave the Fermi level within 0.5 eV of the gap. At 600 and 900 K it is still rising at one of those limits. At 600 and 900 K its coefficient is under 100 μV/K in size, so the carriers' own conduction of heat would leave a poor thermoelectric."]}, "run_times": {"this_property": ["r²SCAN+SOC single point with band energies, 3 runs (8 atoms, 4×4×4 k-mesh): from 19 s (bands at 48 k-points) to 42 s (bands at 171 k-points) on 16 vCPUs (AMD EPYC), summing to 96 s.", "r²SCAN+SOC single point with band energies (8 atoms, 4×4×4 k-mesh, bands at 4 k-points): 26 s on 4 vCPUs (AMD EPYC).", "BoltzTraP2, band interpolation and Boltzmann transport (8 atoms, 14 bands, 364 irreducible k-points): 19 s on 4 vCPUs (Intel Xeon).", "BoltzTraP2, band interpolation and search for valleys (8 atoms, 14 bands, 364 irreducible k-points): 22 s on 4 vCPUs (Intel Xeon).", "Together these used 30 vCPU-minutes."]}}